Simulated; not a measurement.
{"formula": "Na3MgIn3Br8", "space_group": "R-3m", "property": "refractive index and optical absorption", "method": {"name": "r²SCAN+rVV10 by independent particles, moved to HSE06's gap, without excitons, local fields, phonons or spin–orbit coupling", "program": "dft", "known_error": "In our tests on 54 crystals with direct gaps over 1.2 eV, it missed the refractive index measured below the gap by 3% on average, while Abbe numbers were about a quarter too high, and absorption near the edge was often only half the measured."}, "notes": ["The onsets share the error of HSE06's gap. In our tests on 31 oxides and halides of Zn, Cd, Ga, In, Ge, Sn or Sb, HSE06's gap was nearly always narrower than the measured one, by 0.55 eV on average.", "Coordinates of k are in the reciprocal axes of the conventional cell.", "The remaining notes are on the crystal's structure and ground state.", "The gap of a halide in r²SCAN+rVV10 is typically 25 to 35% too narrow, by our tests."], "values": {"refractive_index_at_long_wavelengths": 1.97, "electronic_permittivity": 3.87, "refractive_index_at_589_nm": 2.05, "refractive_index_at_589_nm_by_polarisation": {"across c": 2.02, "along c": 2.12}, "birefringence_at_long_wavelengths": 0.09, "birefringence_at_589_nm": 0.096, "abbe_number": 15, "onset_of_direct_absorption_at_1_per_μm_eV": 3.74, "onset_above_band_gap_eV": 0.89, "onset_of_direct_absorption_at_10_per_μm_eV": 3.8, "direct_absorption_at_589_nm_per_μm": 0, "efficiency_of_an_ideal_solar_cell_0.5_μm_thick_by_direct_absorption_percent": 0.3}, "structure": {"cell": {"a": 8.378, "c": 23.089}, "sites": [["Na", "9d", 0.5, 0, 0.5], ["Mg", "3b", 0, 0, 0.5], ["In", "9e", 0.5, 0, 0], ["Br", "6c", 0, 0, 0.238], ["Br", "18h", 0.1538, 0.8462, 0.5667]], "relaxed_in": "r²SCAN+rVV10", "starting_structure": "a calculated one from the Alexandria database"}, "ground_state": {"method": "r²SCAN+rVV10", "program": "dft", "energy_above_hull_meV_per_atom": 51, "magnetic_order": "none"}, "notes_on_the_results": {"notes": ["Every transition is moved up by 0.48 eV, which makes the least direct gap 3.45 eV, as in HSE06. The band gap in HSE06 is 2.85 eV, and without phonons nothing is absorbed between the two.", "The transition across r²SCAN+rVV10's least direct gap, at the zone-boundary point k = (0, 0, 1.5), is weak: its Kane energy 2|p|²/m is 0.02 eV, as a mean over polarisations (0.00 across c and 0.07 along c). The first transition at that point whose mean Kane energy is 1 eV or more lies 0.32 eV higher.", "The polarisations' onsets lie close together: their spread, from where one reaches 1 per μm to where all do, is 0.04 eV.", "Up to 10 eV, the mean ε₂, smoothed by 0.1 eV, has peaks of 2.8 at 4.4 eV, 6.9 at 5.7 eV, 3.9 at 7.6 eV and 4.5 at 8.9 eV.", "Sunlight (AM1.5G) offers 2.7 mA/cm² above the band gap of 2.85 eV, of which a film 500 nm thick on a mirror, with no reflection at its front, absorbs 0.2 by direct transitions. With only the radiative loss of a perfect absorber with that gap, a film's efficiency would be 0.3%. With so indirect a gap a real film also absorbs with a phonon's help, as silicon does, and could be far more efficient."]}, "run_times": {"this_property": ["HSE06 single point with band energies (15 atoms, 25 k-points, bands at 3 k-points): 32 s on 16 vCPUs (Intel Xeon).", "r²SCAN+rVV10 single point with independent-particle optics (15 atoms, 50 k-points, 148 bands, k·p interpolation between the k-points): 1.9 min on 4 vCPUs (Intel Xeon).", "r²SCAN+rVV10 single point with independent-particle optics (15 atoms, 50 k-points, 1 k-point for the optics, 34 empty bands): 61 s on 4 vCPUs (Intel Xeon).", "Together these used 20 vCPU-minutes."]}}